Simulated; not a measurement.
{"what": "Modifying a surface, as before an etch: added H, on bare cubic TaN(100)", "coverage": "2 H atoms in the cell, which is 2.6 per nm², or 1/4 for each (1×1) cell of the unreconstructed face", "series": "The coverage changes, through 1, 2, 4, 6, 8, 12 and 16 in the cell.", "method": "Plane-wave PAW DFT in our DFT code, with a smooth cutoff centred on 570 eV, a shifted 4×4 mesh, a dipole correction, and Gaussian smearing of 0.2 eV, extrapolated to zero. Slabs and gases were relaxed in r²SCAN+rVV10. RPBE and rev-vdW-DF2 are single points on the r²SCAN+rVV10 structures and lattice, and of those only rev-vdW-DF2 has dispersion. The cell keeps the untreated lattice, so a modified layer can be strained. Energies have no zero-point, thermal or spin–orbit terms, and none is a barrier. Each slab's energy had a search for lower electronic states, spin-polarised ones included. Each gas is the lowest of a few shapes, in each functional's own lowest spin, which needn't be the measured ground state.", "starting_surface": "Ta₃₂N₃₂, over 77.0 Å². The slab was cut from the bulk crystal, with 4 atomic layers. The lowest 2 are held at the bulk's places.", "search": "Basin hopping with short anneals, on the learned potentials PET-MAD-XS and PET-MAD-S (1.6), which have no spin, tried 6,307 structures, with the added atoms on the surface, in its bonds and beneath it. The lowest structures with other added elements were also tried here, first on a learned potential. The structure shown was missed by this coverage's own search, and made from the lowest with another element in the added one's place. The surface's own atoms could move, but none was added or lost. A structure didn't count if a molecule had come off (but for a hydride that hydrogen bonds hold), if two like added atoms had bonded, if one lay among the held atoms, or if it stood over 6 Å above the starting top. DFT calculated 4 of them and relaxed 3, with PET-MAD-S choosing the optimiser's steps. DFT ranked them without spin, apart from the few that had a search for lower states. The lowest in this cell needn't be the real surface's form, nor one that it can reach.", "known_errors": "This surface's values haven't been checked against measurements. On elemental metals, r²SCAN+rVV10 overbound 14 measured adatoms by a mean 12% of their bonds (0.41 eV), and RPBE erred by 5%. Against nine measured enthalpies of reactions among main-group gases, the bare electronic energies were off by a mean 2% (0.16 eV) in r²SCAN+rVV10, 8% in RPBE, 5% in rev-vdW-DF2 and 2% in HSE06. Against four of tungsten's fluorides, which also lack spin–orbit coupling, r²SCAN+rVV10 overbound by a mean 7% (0.9 eV). Removal energies haven't been checked against measurements, and aren't etch rates. They can jump by several eV between coverages, with how well the hole heals. Of about 1,600 whose remaining atoms another calculation also reached, a fifth were over 10% lower with the rest in its lowest known form. RPBE's removal energies can be far below the others'. In one test each on Si, TiN and HfO₂, relaxing the slabs in RPBE at its own volume raised them by 1, 5 and 19% (up to 0.65 eV), which closed under a fifth of that difference. A second search, twice as hard and from another seed, ended over 0.05 eV a cell above or below the first in 3 of 78 plain overlayers, and in 33 of 76 rebuilt layers. Those 33 differed by a median 3% of the mean reaction energy (0.04 eV), and four by over 10%. On the same structures and one k-point, VASP differed from our DFT code by a mean 0.7% in both 173 reaction energies (0.01 eV) and 100 removal energies (0.03 eV). We relaxed four structures on this face again in r²SCAN+rVV10, on a slab with two more free layers. That lowered their mean reaction energies by 1 to 6% (0.06 to 0.30 eV), and moved their changes of the work function by at most 8%. The thicker slab needn't be converged either.", "doubts": ["Some of these results are doubtful; see the notes after them."], "lowest_structure_in_r²SCAN+rVV10": "The added atoms lie on the surface, and break none of its back bonds.", "reaction_energies_eV (negative is downhill)": [{"reaction": "1/2 H₂(g) → H(surface)", "mean_from_the_starting_surface": {"r²SCAN+rVV10": -0.45, "RPBE": -0.23, "rev-vdW-DF2": -0.31}, "methods_on_its_sign": "they agree, but in r²SCAN+rVV10 the starting surface's own lower form could account for its being downhill", "mean_from_1_to_2_in_the_cell": {"r²SCAN+rVV10": -0.42, "RPBE": -0.2, "rev-vdW-DF2": -0.29}}, {"reaction": "H(g) → H(surface)", "mean_from_the_starting_surface": {"r²SCAN+rVV10": -2.79, "RPBE": -2.52, "rev-vdW-DF2": -2.74}, "methods_on_its_sign": "they agree"}], "taking_off_an_atom": {"about": "The energy to take one atom of the surface into the gas, alone or with ligands from within 5 Å. PET-MAD-S ranked up to 12 unlike atoms that have enough within that reach, mostly with only their own and the nearest others, and DFT relaxed what the easiest of those left behind. That had no further search, so each value is an upper bound on its reaction's energy in this cell. A lone atom was taken from a modified site. Bonds and moves are net changes, since a like atom can drop into the hole. Only these products were tried.", "from_this_surface": [{"leaves_as": "TaH(g)", "its_unpaired_electrons_in_r²SCAN+rVV10": 4, "energy_eV": {"r²SCAN+rVV10": 8.82, "RPBE": 7.65, "rev-vdW-DF2": 9.06}, "methods_on_the_sign": "they agree", "bonds_cut": {"Ta–N": 5}, "its_ligands": "It had 1 of its 1 ligand already.", "atoms_tried": 3, "largest_move_of_the_rest_Å": 0.19, "doubts": ["Some of these results are doubtful; see the notes after them."], "notes_on_the_results": {"doubts": ["It's magnetic in r²SCAN+rVV10 (0.6 μB over all atoms) but hardly or not at all in RPBE, so that may be r²SCAN's known excess of magnetism."]}}], "from_the_starting_surface": [{"leaves_as": "Ta(g)", "its_unpaired_electrons_in_r²SCAN+rVV10": 3, "energy_eV": {"r²SCAN+rVV10": 9.05, "RPBE": 7.91, "rev-vdW-DF2": 9.18}, "methods_on_the_sign": "they agree", "bonds_cut": {"Ta–N": 5}, "atoms_tried": 1, "largest_move_of_the_rest_Å": 0.29}]}, "the_modified_layer": {"about": "All in r²SCAN+rVV10, as means over each group. For the surface's own atoms, two numbers are the values before and after the modification. Bonds are judged by distance. A back bond joins two of the starting surface's atoms, other than H and terminal groups, and counts as broken once it's 25% longer or another atom has gone into it. ICOHP (more negative for a stronger covalent bond, and not a bond energy) and the bond order ICOBI come from our DFT code's own, still provisional projection, and compare only between bonds of the same elements. Bader's charges are left out where their basins are in doubt. Löwdin's depend on the projection, and show only trends.", "added_atoms": [{"atoms": "2 H, bonded to 1 Ta", "height_over_those_Å": 1.79, "Bader_charge_e": -0.49, "Löwdin_charge_e": -0.26, "H–Ta": {"length_Å": 1.792, "ICOHP_eV": -4.03, "ICOBI": 0.74}}], "lowest_and_highest_added_atom_over_the_starting_top_Å": [1.64, 1.64], "mean_distance_to_the_nearest_like_added_atom_Å": {"H": 6.2}, "the_surface's_atoms": [{"atoms": "2 Ta, bonded to 1 H of the added atoms", "rise_Å": 0.19, "Bader_charge_e": [1.9, 2.05], "change_of_Löwdin_charge_e": -0.03, "back_bonds_an_atom": {"before": 5.0, "kept": 5.0}, "kept_back_bonds": {"to": "N", "length_Å": [2.189, 2.233], "ICOHP_eV": [-4.08, -3.58], "ICOBI": [0.57, 0.484]}}], "broken_back_bonds_in_the_cell": 0, "the_cell's_net_and_summed_absolute_moments_μB": {"after": [-0.0, 0.8], "note": "0.8 of that last sum lies on the held atoms at the slab's back, and not in the modified layer."}}, "levels_eV": {"work_function_before_and_after": {"r²SCAN+rVV10": [3.12, 4.05], "RPBE": [2.94, 3.88], "rev-vdW-DF2": [3.52, 4.36]}, "its_change": {"r²SCAN+rVV10": 0.93, "RPBE": 0.93, "rev-vdW-DF2": 0.84}}, "other_structures": {"others_that_r²SCAN+rVV10_relaxed_to_within_0.01_to_0.2_eV_a_cell": 1, "some_with_other_sites_or_bonds (which needn't be the next lowest)": [{"r²SCAN+rVV10_energy_above_this_one_eV_a_cell": 0.53, "added_atoms": "1 H bonded to 1 N; 1 H bonded to 1 Ta. Broken bonds of the surface's own: 1."}]}, "structure": {"about": "Relaxed in r²SCAN+rVV10, in Cartesian Å, and without its 32 deepest atoms.", "cell": [[8.774, 0.0, 0.0], [0.0, 8.774, 0.0], [0.0, 0.0, 26.0]], "added": ["H 4.44 4.43 10.42", "H 0.05 0.05 10.42"], "others": ["N 6.61 4.36 8.75", "N 2.23 8.75 8.75", "N 4.36 6.61 8.74", "N 8.75 2.22 8.74", "N 4.37 2.19 8.73", "N 8.75 6.57 8.73", "N 2.19 4.37 8.73", "N 6.57 8.75 8.73", "Ta 4.42 4.42 8.63", "Ta 0.04 0.03 8.63", "Ta 8.77 4.39 8.45", "Ta 4.39 8.77 8.45", "Ta 6.55 6.56 8.44", "Ta 2.17 2.17 8.44", "Ta 2.16 6.55 8.44", "Ta 6.54 2.16 8.44", "Ta 6.46 4.52 6.48", "Ta 2.07 0.13 6.48", "Ta 6.51 0.14 6.48", "Ta 2.12 4.53 6.48", "Ta 4.52 6.46 6.48", "Ta 4.53 2.12 6.48", "Ta 0.14 6.51 6.48", "Ta 0.13 2.07 6.48", "N 8.67 4.28 6.39", "N 4.29 8.67 6.39", "N 6.73 6.73 6.38", "N 2.34 2.34 6.38", "N 2.35 6.74 6.37", "N 6.74 2.35 6.37", "N 8.66 8.66 6.34", "N 4.28 4.27 6.34"]}, "notes_on_the_results": {"doubts": ["It's magnetic in r²SCAN+rVV10 (0.8 μB over all atoms) but hardly or not at all in RPBE, so that may be r²SCAN's known excess of magnetism."]}, "run_times": ["r²SCAN+rVV10 relaxation of the starting surface in our DFT code, with other functionals' single points (64 atoms): 1,971 s on 16 vCPUs (AMD EPYC).", "r²SCAN+rVV10 relaxations of a gas in our DFT code, with other functionals' single points, 4 runs (1 to 2 atoms): 29 to 2,436 s each on 8 vCPUs (AMD EPYC).", "relaxations with the treatment undone, on the learned potential PET-MAD-S (1.6): 17 s on 32 vCPUs (Intel Xeon 6975P-C).", "r²SCAN+rVV10 relaxations of the surfaces that products leave behind, in our DFT code, with other functionals' single points, 2 runs (63 to 64 atoms): 1,240 to 4,925 s each on 32 vCPUs (AMD EPYC, Intel Xeon 6975P-C).", "basin hopping on the learned potentials PET-MAD-XS and PET-MAD-S (1.6), 2 runs (66 atoms): 544 to 1,034 s each on 16 vCPUs (AMD EPYC).", "r²SCAN+rVV10 relaxations of a coverage's candidates in our DFT code, with other functionals' single points, 2 runs (66 atoms): 2,028 to 9,381 s each on 32 vCPUs (AMD EPYC).", "relaxations with a learned potential, and not DFT (66 atoms): 1 s on one shared H100.", "a look for atoms to remove, on the learned potential PET-MAD-S (1.6): 26 s on 32 vCPUs (AMD EPYC 9755)."]}